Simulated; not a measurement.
{"formula": "CoInTeO6", "space_group": "P312", "property": "Raman spectrum", "method": {"name": "harmonic modes at Γ, from force constants and Born charges by perturbation theory in r²SCAN+U, and Raman tensors by perturbation theory in r²SCAN, with Placzek's formula for a powder's areas at 532 nm and 300 K, off resonance", "program": "The DFT code, with our own scripts for the modes, their symmetries and their areas", "known_error": "In our tests on 40 insulators, half of 110 measured Raman lines were met within 1.4%, and nine in ten within 7%; the line of largest area was the one that is measured strongest in 8 of 10 crystals (whose spectra we took from memory), and no efficiency was set against a measured one."}, "notes": ["Strongest means of largest area. Widths aren't calculated, and a narrow line may stand taller.", "Only a few kinds of bond are examined in naming a mode's motion, so it may also stretch others.", "Stability away from Γ wasn't calculated.", "The values leave out spin–orbit coupling.", "The remaining notes are on the crystal's structure and ground state.", "In a compound of low-spin Fe, Co or Ni without moments, the gap in r²SCAN+U can be too wide as well as too narrow."], "caution": "Some of these results are doubtful; see the notes after them.", "structure": {"cell": {"a": 4.982, "c": 4.623}, "sites": [["Co", "1a", 0, 0, 0], ["In", "1d", "1/3", "2/3", 0.5], ["Te", "1e", "2/3", "1/3", 0], ["O", "6l", 0.3301, 0.0239, 0.7729]], "relaxed_in": "r²SCAN+U (U = 2.3 eV on Co)", "starting_structure": "a guess, made by putting other elements into another crystal's structure, and relaxing or resizing it with learned potentials"}, "values": {"lines_allowed_by_symmetry": 11, "strongest_line_cm-1": 734, "strongest_line_percent_of_area": 51, "strongest_line_efficiency_1e-9_per_cm_per_sr": 380, "total_efficiency_1e-9_per_cm_per_sr": 750, "lines": [{"frequency_cm-1": 184, "symmetry": "E", "area_percent_of_strongest": 1, "kinetic_energy_and_motion": "In 70%"}, {"frequency_cm-1": 288, "symmetry": "E", "area_percent_of_strongest": 6, "kinetic_energy_and_motion": "O 88%"}, {"frequency_cm-1": 342, "symmetry": "E", "area_percent_of_strongest": 1, "kinetic_energy_and_motion": "O 75%, Te 23%"}, {"frequency_cm-1": 397, "symmetry": "E", "area_percent_of_strongest": 16, "kinetic_energy_and_motion": "Co 46%, O 38%, Te 16%"}, {"frequency_cm-1": 411, "symmetry": "A1", "area_percent_of_strongest": 21, "kinetic_energy_and_motion": "O 100%"}, {"frequency_cm-1": 533, "symmetry": "E", "area_percent_of_strongest": 3, "kinetic_energy_and_motion": "O 74%, Co 24%; stretches Co–O"}, {"frequency_cm-1": 560, "symmetry": "E", "area_percent_of_strongest": 8, "kinetic_energy_and_motion": "O 99%; stretches Co–O"}, {"frequency_cm-1": 611, "symmetry": "A1", "area_percent_of_strongest": 29, "kinetic_energy_and_motion": "O 100%; stretches Co–O"}, {"frequency_cm-1": 640, "symmetry": "E", "area_percent_of_strongest": 3, "kinetic_energy_and_motion": "O 98%; stretches Te–O"}, {"frequency_cm-1": 692, "symmetry": "E", "area_percent_of_strongest": 8, "kinetic_energy_and_motion": "O 95%; stretches Te–O"}, {"frequency_cm-1": 734, "symmetry": "A1", "area_percent_of_strongest": 100, "kinetic_energy_and_motion": "O 100%; stretches Te–O"}], "optical_modes_by_where_symmetry_allows_them": {"Raman": "3A1", "infrared": "5A2", "Raman and infrared": "8E"}, "mean_electronic_permittivity": 4.72}, "ground_state": {"method": "r²SCAN+U", "program": "dft", "energy_above_hull_meV_per_atom": 0, "magnetic_order": "none"}, "notes_on_the_results": {"notes": ["In the vibration at 734 cm⁻¹, with the largest move of an atom taken as 0.1 Å, the first-order changes of length include +0.03 Å for Co–O (1.90 Å long), +0.09 Å for Te–O (1.93 Å long) and −0.09 Å for In–O (2.19 Å long).", "With a least direct gap of only 1.96 eV in r²SCAN, the Raman strengths are rough, and in our test a gap of 1.2 eV gave ZnO the wrong strongest line. They grow fast as a gap narrows, so any error in the gap shows in them, and a laser of 2.33 eV that is near the real gap, or above it, gives other strengths, by resonance.", "Polar modes are given at their transverse frequencies, with only the Raman area that is scattered within about 15 cm⁻¹ of those. Their longitudinal and oblique waves scatter at other frequencies, up to 742 cm⁻¹, and are left out of the lines, the total and the shares."]}, "run_times": {"this_property": ["r²SCAN+U DFPT Γ-point phonons, permittivity and Born charges with their ground state (9 atoms, 150 k-points, further k-points of its own for the field's response): 30 s on 16 vCPUs (AMD EPYC).", "r²SCAN DFPT Raman tensors and χ⁽²⁾ with their ground state (9 atoms, 5×5×5 k-mesh, further k-points of its own for the field's response): 40 s on 16 vCPUs (AMD EPYC).", "r²SCAN single point, 2 runs (9 atoms): 6 s (5×5×5 k-mesh) and 9 s (8×8×8 k-mesh) on 4 vCPUs (AMD EPYC).", "r²SCAN single point with band energies, 2 runs (9 atoms, 8×8×8 k-mesh): 13 s (bands at 9 k-points) and 22 s (bands at 107 k-points) on 4 vCPUs (AMD EPYC).", "Together these used 22 vCPU-minutes."]}}